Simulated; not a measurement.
{"formula": "La4Pd3Sn", "space_group": "Pmm2", "property": "Bader charges", "method": {"name": "r²SCAN, with Bader's analysis of the density", "program": "our DFT code", "known_error": "In our tests on over 100 crystals, our DFT code's and VASP's mean charges of an element differed by 0.01 e in the median, and by about 0.3 e at most, in perchlorates, where our DFT code's match a calculation with all the electrons."}, "notes": ["Sites are numbered by element in the order of the structure's list, and are given only where an element's atoms differ by 0.05 e or more.", "A Bader charge is not an oxidation state: in a salt it's usually smaller, and in an alloy it also counts how the atoms share the space.", "Our own script averages the atoms' charges, and gives any maximum of the density on a bond between two like atoms of a non-metal or metalloid to those atoms.", "Electrons between the atoms, as in an electride, count as an atom's unless the density has a maximum there.", "The values leave out spin–orbit coupling."], "values": {"mean_charges_e": {"La": 1.37, "Pd": -1.39, "Sn": -1.32}, "charges_of_unlike_sites_e": {"La1": 1.34, "La2": 1.4, "La3": 1.37, "La4": 1.38}, "mean_basin_volumes_Å3": {"La": 24.5, "Pd": 29.1, "Sn": 34.1}}, "structure": {"cell": {"a": 4.215, "b": 4.647, "c": 11.208}, "sites": [["La", "1a", 0, 0, 0], ["La", "1b", 0, 0.5, 0.2943], ["La", "1c", 0.5, 0, 0.5106], ["La", "1d", 0.5, 0.5, 0.7669], ["Pd", "1a", 0, 0, 0.7241], ["Pd", "1b", 0, 0.5, 0.5607], ["Pd", "1c", 0.5, 0, 0.2352], ["Sn", "1d", 0.5, 0.5, 0.0679]], "relaxed_in": "r²SCAN", "starting_structure": "a calculated one from the Alexandria database"}, "ground_state": {"method": "r²SCAN", "program": "our DFT code", "energy_above_hull_meV_per_atom": 54, "magnetic_order": "none"}, "run_times": {"this_property": ["Our DFT code, r²SCAN single point with Bader charges (8 atoms, 432 k-points): 64 s on 4 vCPUs (AMD EPYC)."]}}